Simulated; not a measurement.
{"formula": "AlP", "crystal": "AlP", "space_group": "F-43m", "property": "the lattice thermal conductivity of a pure crystal", "method": {"programs": "VASP 6.6.1 for the forces, phono3py 4.13 for three-phonon scattering and the Boltzmann equation, FourPhonon 1.3 for four-phonon scattering, and our own scripts for the sum over the three lowest branches, isotope scattering (by Tamura's formula), relaxations and force constants", "steps": ["The pure crystal was relaxed in each method, at 0 K and with no thermal expansion. HSE06's was relaxed in r²SCAN with the hybrid's change in the forces and stress added, as found in a supercell of 64 atoms.", "Its harmonic force constants come from moving each atom by ±0.02 Å, in r²SCAN in a supercell of 216 atoms. HSE06's and PBEsol's are those, plus the method's own difference from r²SCAN in 64 atoms. Each supercell has one k-point, away from Γ, and a cutoff of 420 eV. The dipoles' long-range part has VASP's Born charges in PBEsol, and the electronic permittivity in r²SCAN from our DFT code. It's multiplied by 1.00 in HSE06 and 0.90 in PBEsol, as fitted to their distant force constants.", "Its third- and fourth-order constants were fitted to the forces in small, randomly shaken supercells, in r²SCAN and in PBEsol. HSE06 has no fit of its own. It takes r²SCAN's, with the third order multiplied by 1.00, the ratio of the two methods' cubic forces in one shaken supercell.", "The conductivity is the lattice's alone, with three-phonon, four-phonon and natural isotope scattering, and is a mean over directions unless one is named. Relaxation times were summed over a mesh of 29,791 wavevectors, except in the three lowest branches, which our own script summed over 6,000 distinct ones that crowd towards Γ. There the three- and four-phonon rates are interpolated, with the three-phonon ones near Γ calculated on meshes two and four times as fine. For longer waves than were calculated, both are taken to fall as the square of the frequency. What the full solution of the Boltzmann equation adds to the relaxation times' result was taken from a mesh of 9,261 wavevectors, and the tunnelling between branches was added."], "known_error": "Against measurements on 12 pure diamond, zincblende and wurtzite crystals at 300 K, the conductivity is typically off by 6% in r²SCAN, 7% in HSE06 and 8% in PBEsol, and ten are within 20% in every method. CdTe and ZnTe are 22 to 64% too high, though those samples conduct about a quarter less than handbooks give. No oxide, and no other structure, was among them. "}, "results": {"r²SCAN": {"mean_conductivity_W_per_m_K": {"200 K": 195, "300 K": 107, "400 K": 73.8, "600 K": 44.3}, "at_300_K_W_per_m_K": {"with no isotope scattering": 107, "with boundaries that limit free paths to 20 nm": 14.5, "with boundaries that limit free paths to 100 nm": 37.5, "with boundaries that limit free paths to 1000 nm": 76.3}, "below_which_10_50_and_90_percent_of_the_heat_is_carried_by_relaxation_times_at_300_K": {"frequency_THz": [0.88, 3.4, 6.0], "free_path_nm": [47, 190]}, "highest_phonon_THz": 15.0, "the_three_speeds_of_sound_averaged_over_directions_km_per_s": [4.45, 5.18, 8.34]}, "HSE06": {"mean_conductivity_W_per_m_K": {"200 K": 194, "300 K": 107, "400 K": 73.2, "600 K": 44.3}, "at_300_K_W_per_m_K": {"with no isotope scattering": 107, "with boundaries that limit free paths to 20 nm": 14.3, "with boundaries that limit free paths to 100 nm": 36.7, "with boundaries that limit free paths to 1000 nm": 75.0}, "below_which_10_50_and_90_percent_of_the_heat_is_carried_by_relaxation_times_at_300_K": {"frequency_THz": [0.85, 3.2, 6.0], "free_path_nm": [46, 220]}, "highest_phonon_THz": 15.1, "the_three_speeds_of_sound_averaged_over_directions_km_per_s": [4.43, 5.14, 8.32]}, "PBEsol": {"mean_conductivity_W_per_m_K": {"200 K": 153, "300 K": 84.3, "400 K": 57.6, "600 K": 34.6}, "at_300_K_W_per_m_K": {"with no isotope scattering": 84.3, "with boundaries that limit free paths to 20 nm": 12.0, "with boundaries that limit free paths to 100 nm": 28.6, "with boundaries that limit free paths to 1000 nm": 57.2}, "below_which_10_50_and_90_percent_of_the_heat_is_carried_by_relaxation_times_at_300_K": {"frequency_THz": [0.7, 2.6, 5.5], "free_path_nm": [32, 310]}, "highest_phonon_THz": 14.6, "the_three_speeds_of_sound_averaged_over_directions_km_per_s": [4.13, 4.84, 8.0]}}, "structure": {"cell_in_Å": {"r²SCAN": {"a": 5.473}, "HSE06": {"a": 5.47}, "PBEsol": {"a": 5.471}}, "sites_in_r²SCAN": [["Al", "4a", 0.0, 0.0, 0.0], ["P", "4c", 0.25, 0.25, 0.25]], "starting_structure": "a measured one from the Crystallography Open Database"}, "run_times": ["r²SCAN relaxation of the host in VASP (2 atoms): 81 s on 16 vCPUs (AMD EPYC).", "r²SCAN single point of the host's supercell in VASP, 10 runs (64 to 216 atoms): 22 to 312 s each on 32 vCPUs (AMD EPYC, Intel Xeon).", "r²SCAN force constants of the host in VASP, 2 runs (216 atoms): 917 to 972 s each on 32 vCPUs (AMD EPYC).", "the choice of shaken supercells: 2 s on 4 vCPUs (AMD EPYC).", "r²SCAN forces in a shaken supercell of the host in VASP, 38 runs (16 to 32 atoms): 43 to 243 s each on 16 vCPUs (AMD EPYC, Intel Xeon).", "PBEsol relaxation of the host in VASP (2 atoms): 30 s on 16 vCPUs (AMD EPYC).", "PBEsol Born charges of the host in VASP (2 atoms): 111 s on 32 vCPUs (Intel Xeon).", "the fit of the host's anharmonic force constants, 2 runs: 3 s each on 16 vCPUs (AMD EPYC).", "three-phonon and isotope scattering in phono3py, 3 runs: 507 to 542 s each on 16 vCPUs (AMD EPYC).", "four-phonon scattering in FourPhonon, 12 runs: 15 to 35 s each on 16 vCPUs (AMD EPYC, Intel Xeon).", "three-phonon scattering near Γ, on finer meshes, in phono3py, 9 runs: 66 to 212 s each on 16 vCPUs (AMD EPYC, Intel Xeon).", "the pure crystal's Boltzmann equation in phono3py, 3 runs: 137 to 237 s each on 16 vCPUs (AMD EPYC, Intel Xeon).", "HSE06 single point of the host's supercell in VASP, 7 runs (64 atoms): 73 to 148 s each on 32 vCPUs (AMD EPYC, Intel Xeon).", "r²SCAN relaxation of the host, with the hybrid's change in its forces and stress added, in VASP, 2 runs (2 atoms): 28 to 78 s each on 16 vCPUs (Intel Xeon).", "HSE06 force constants of the host in VASP, 2 runs (64 atoms): 304 to 405 s each on 32 vCPUs (AMD EPYC).", "r²SCAN force constants of the host in VASP, 2 runs (64 atoms): 189 to 243 s each on 16 vCPUs (AMD EPYC, Intel Xeon).", "PBEsol single point of the host's supercell in VASP, 3 runs (64 atoms): 19 to 28 s each on 32 vCPUs (AMD EPYC, Intel Xeon).", "PBEsol force constants of the host in VASP, 2 runs (64 atoms): 58 to 79 s each on 16 vCPUs (AMD EPYC, Intel Xeon).", "PBEsol forces in a shaken supercell of the host in VASP, 38 runs (16 to 32 atoms): 24 to 192 s each on 16 vCPUs (AMD EPYC, Intel Xeon)."]}